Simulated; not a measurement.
{"property": "capture of carriers at a defect's level", "host": "α-Al₂O₃", "formula": "Al2O3", "space_group": "R-3c", "defect": "Cl on a site of O next to F on a site of O", "symbol": "Cl_O–F_O", "level": "(+2/+1)", "method": "Every value is calculated by DFT, and not measured, in our plane-wave PAW DFT code. Each is under its method's name: the screened hybrid HSE06; DD-r²SCAN, which is r²SCAN with a share of 1/ε∞ = 0.322 of unscreened exact exchange; the middle-range hybrid HISS; or plain r²SCAN, whose gap is too narrow. The cell has 190 sites, on r²SCAN's lattice, with one mean-value k-point and smooth cutoffs centred on 510 eV (HSE06 and HISS) and 570 eV (DD-r²SCAN and r²SCAN). Each charge's start came from a search of many sites, shapes and spins in r²SCAN and HSE06, on an earlier build. HSE06 relaxed those starts. To find two states that a downhill path joins, one charge's structure is then given the other charge and relaxed. Each method relaxed both states at those spins, and followed each along the line through the minima, with closed shells kept unpolarised. Lower electronic states were searched for at both minima's structures, and not at the other points. The points take a looser SCF tolerance than the default, which moved a test's energy by under 0.2 meV. Where the carrier leaves its orbital on the defect, the difference of the two curves is extended as a straight line. Levels have Kumagai and Oba's correction (Phys. Rev. B 89, 195205), and count from that method's own band edges. The ions beyond the cell are added, as a second vibration that a point charge displaces, to the relaxation energies, Huang–Rhys factors, light, barriers and cross-sections. Cross-sections follow Alkauskas, Yan and Van de Walle (Phys. Rev. B 90, 075202), on each method's anharmonic curves. All take HSE06's electron–phonon coupling with the bands within 26 meV of the edge, uncorrected for the cell's charge, and a point charge's Sommerfeld factor at HSE06's harmonic mean mass. That analysis is by our own code. There is no spin–orbit coupling, dispersion term, vibrational entropy or narrowing of the gap by vibrations.", "lab_check": {"result": "This kind missed most of the marks that were set before it was compared with measurements. Only its levels passed. The figures are HSE06's, mostly for Si, Ge and GaN, and no gate oxide or silicon nitride was checked.", "levels": "Passed in HSE06 and DD-r²SCAN, and missed in the other two. 55 of 57 were found, and missed by 0.13 eV on average (10% of the gap), and by up to 0.67. DD-r²SCAN's missed by 0.13, HISS's by 0.18 and r²SCAN's by 0.28. Differences within a host missed by 0.14 eV, which is 90% of their mean size, though those over 0.2 eV had the right sign in 93% of pairs. The only three in oxides (Ga₂O₃ and ZnO) were all about 0.4 eV too shallow (34 to 71% of their depth). HSE06's gaps of GaN and AlN are 8% too narrow, and the other hybrids' 5 to 16% too wide. Oxides' gaps may be further off.", "relaxation_energies": "Missed. 20 were too large by 0.17 eV on average (53% of the measured mean), as an offset and not a factor, and the other hybrids' were larger still. In GaN about 0.07 eV of that comes from how the measured ones are defined. Changes within a host were good to 28%, and those over 0.1 eV had the right sign in 96% of pairs. Ten phonon energies were 37% too low, largely as they leave out the ions beyond the cell.", "light": "Missed. All 16 energies were too low, by 0.45 eV on average (17%; DD-r²SCAN's missed by 12% and HISS's by 11%) and by up to 1.3 in ZnO, though changes over 0.2 eV within a host all had the right sign. Ten widths in GaN were within 11% on average, but their order was unreliable.", "cross_sections": "Missed badly. 30 of 44 got a value. The 16 that release under three times their relaxation energy were off by a median factor of 10, and by up to 10⁵. The other 14 were off by a median factor of about 6,000, and by up to 10¹⁰ or more, nearly all too low, as were all 7 at attractive centres.", "barriers": "Missed. The cross-sections' own had a value for only 11, which missed by 0.02 eV on average, or as much as their size. Of the 16 classical barriers on the curves, 8 were under 0.1 eV, and the rest were 0.12 to 2.3 eV. So a high barrier or a small cross-section here doesn't show that the real capture is slow."}, "known_error": "A random sample, of 69 levels of 25 defects, was repeated in HSE06 in a cell about twice as large, at one k-point. In gaps over 2 eV the levels moved by 0.3% of the gap on average, the relaxation energies by 1.5% of their mean and the barriers by 5% of theirs. In narrower gaps those were 1.3%, 7% and 27%, the last mostly in a few cases. Cross-sections typically moved under twofold, but at worst by over 10⁵ (in Ge). By the later, fuller set of those repeats, about one in nine distances between the minima, and one in seven Huang–Rhys factors, moved by 10% or more. Searching 26 crossings in all coordinates changed their barriers by about 20% of their mean, and lowered 5 by over 0.1 eV. In a small cell, VASP's HSE06 repeated 172 sums of the two relaxation energies to 0.3% of their mean in the wider gaps, and to 0.5% in the narrower. In one more it ended in another electronic state, and was 55% higher. A barrier that rests on an extended curve is rough. Searching 61 defects again, with three times the random moves, found a lower state at 7 of their 183 stable charges (4%).", "definitions": "Q is the mass-weighted distance along the straight line from the higher charge's minimum (x = 0) to the lower's (x = 1). A charge's relaxation energy is its energy at the other's structure above its own minimum. Its phonon energy is from the cell's curvature along Q about that minimum, and its Huang–Rhys factor counts the phonons in its relaxation. A barrier on the curves is the least classical energy at which the two states meet, with the carrier at its band's edge. Tunnelling or a crossing off the line can make a real activation energy far lower, and a repulsive centre's field adds to it. Marcus's is (released − λ)²/4λ, for the mean relaxation energy λ, where the two are within twofold. A capture is inverted if it releases more than the final charge's relaxation energy. Light's energies are vertical ones, between the level and that band's edge. They're given where they lie in the gap and both charges keep the carrier on the defect, and don't show that it glows. A width is at half height, for a Gaussian. It takes one vibration along the line for all those in the cell, and so is narrower than they would give wherever soft and stiff ones both take part. A cross-section is for direct capture by many phonons alone, into one final structure, and is the coefficient over √(3kT/m), with the density-of-states mass. It leaves out capture through excited or hydrogen-like states, other vibrations, Auger capture and light, so a real one can be far larger. The carrier is taken to be in its band, though many oxides trap holes by themselves. A host's atom between the sites, with an empty site beside it, has sometimes just swung aside by about 1 Å, with its bonds whole. A small v is a vacancy.", "notes_with_values_in_HSE06_unless_they_name_another_method": ["Some of these results are doubtful; see the notes after them."], "band_gap_eV": {"HSE06": 8.11, "DD-r²SCAN": 10.15, "HISS": 9.45, "r²SCAN": 7.15}, "level_above_valence_band_eV": {"HSE06": 7.14, "DD-r²SCAN": 8.24, "HISS": 7.94, "r²SCAN": 6.32}, "distance_between_the_minima_u½Å": {"HSE06": 2.68, "DD-r²SCAN": 2.77, "HISS": 2.78, "r²SCAN": 2.69}, "longest_move_of_an_atom_Å": {"HSE06": 0.44, "DD-r²SCAN": 0.45, "HISS": 0.45, "r²SCAN": 0.44}, "part_of_each_relaxation_energy_from_ions_beyond_the_cell_eV": 0.39, "states": [{"charge": 2, "net_spin_μB": 0, "structure_in_HSE06": "One F lies on a 4-fold site of O, with 4 Al at 1.89 to 2.35 Å. One Cl lies on a 4-fold site of O, with 4 Al at 2.15 to 2.29 Å, 7 O at 2.63 to 2.77 Å and 1 F at 2.69 Å. Those two atoms are 2.69 Å apart. Only an atom's twelve nearest neighbours are counted, and others may be as near as the last.", "relaxation_energy_eV": {"HSE06": 2.54, "DD-r²SCAN": 2.75, "HISS": 2.78, "r²SCAN": 2.54}, "phonon_energy_meV": {"HSE06": 53, "DD-r²SCAN": 54, "HISS": 54, "r²SCAN": 53}, "Huang_Rhys_factor": {"HSE06": 44.0, "DD-r²SCAN": 48.0, "HISS": 48.0, "r²SCAN": 44.0}}, {"charge": 1, "net_spin_μB": 1, "structure_in_HSE06": "One F lies 0.59 Å from a 4-fold site of O, with 2 Al at 1.76 to 1.81 Å. One Cl lies on a 4-fold site of O, with 4 Al at 2.17 to 2.30 Å, 7 O at 2.66 to 2.79 Å and 1 F at 2.77 Å. Those two atoms are 2.77 Å apart. Only an atom's twelve nearest neighbours are counted, and others may be as near as the last.", "relaxation_is_a_rough_one_from_an_extended_curve_in": "HSE06, DD-r²SCAN, HISS and r²SCAN", "relaxation_energy_eV": {"HSE06": 2.05, "DD-r²SCAN": 2.63, "HISS": 2.63, "r²SCAN": 1.97}, "phonon_energy_meV": {"HSE06": 51, "DD-r²SCAN": 54, "HISS": 54, "r²SCAN": 50}, "Huang_Rhys_factor": {"HSE06": 36.0, "DD-r²SCAN": 45.0, "HISS": 45.0, "r²SCAN": 35.0}}], "electron_capture": {"reaction": "Cl_O–F_O(+2) + e⁻ → Cl_O–F_O(+1)", "centre": "attractive", "energy_released_eV": {"HSE06": 0.98, "DD-r²SCAN": 1.91, "HISS": 1.51, "r²SCAN": 0.83}, "barrier_rests_on_an_extended_curve_in": "HSE06, DD-r²SCAN, HISS and r²SCAN", "barrier_on_the_curves_eV": {"DD-r²SCAN": 0.05}, "Marcus's_barrier_eV": {"HSE06": 0.19, "DD-r²SCAN": 0.06, "HISS": 0.13, "r²SCAN": 0.23}, "absorbed_light_that_frees_the_carrier_eV": {"HSE06": 3.52, "DD-r²SCAN": 4.66, "HISS": 4.29, "r²SCAN": 3.37}, "doubts_on_the_cross_section": "A value over 1.1e-13 cm² passes what s-wave scattering allows at 300 K, so it only shows that the capture is very fast.", "direct_multiphonon_cross_section_at_300_K_cm²": {"HSE06": 4.8e-14, "DD-r²SCAN": 1.6e-12, "HISS": 1.4e-13, "r²SCAN": 1.6e-14}, "its_range_among_the_hybrids_in_decades": 1.5, "in_HSE06": {"coupling_eV_per_u½Å": 0.27, "coupling_taken_at": "Cl_O–F_O(+1)", "Sommerfeld_factor_at_300_K": 20.0, "coefficient_at_300_K_cm³_per_s": 9e-07, "cross_section_cm²": {"150 K": 2.8e-14, "450 K": 8.7e-14}, "its_activation_energy_near_300_K_eV": 0.04}}, "hole_capture": {"reaction": "Cl_O–F_O(+1) + h⁺ → Cl_O–F_O(+2)", "centre": "repulsive", "energy_released_eV": {"HSE06": 7.14, "DD-r²SCAN": 8.24, "HISS": 7.94, "r²SCAN": 6.32}, "barrier_on_the_curves_eV": {"HSE06": "over 2.5", "DD-r²SCAN": "over 2.5", "HISS": "over 2.5"}, "Marcus's_barrier_eV": {"HSE06": "over 2.5", "DD-r²SCAN": "over 2.5", "HISS": "over 2.5", "r²SCAN": 1.83}, "emitted_light_eV": {"HSE06": 4.6, "DD-r²SCAN": 5.49, "HISS": 5.16, "r²SCAN": 3.78}, "its_width_at_0_K_eV": {"HSE06": 0.88, "DD-r²SCAN": 0.9, "HISS": 0.91, "r²SCAN": 0.88}, "direct_multiphonon_cross_section_at_300_K_cm²": {"HSE06": "under 1e-24", "DD-r²SCAN": "under 1e-24", "HISS": "under 1e-24", "r²SCAN": "under 1e-24"}, "in_HSE06": {"coupling_eV_per_u½Å": 0.0049, "coupling_taken_at": "Cl_O–F_O(+1)", "Sommerfeld_factor_at_300_K": 0.0013}}, "agreement_between_methods": {"the_level_lies": {"in the gap's upper half": "HSE06, DD-r²SCAN, HISS and r²SCAN"}, "the_lower_barrier_on_the_curves_is": {"the electron's": "HSE06, DD-r²SCAN, HISS and r²SCAN"}, "the_electron's_capture_is": {"not inverted": "HSE06, DD-r²SCAN, HISS and r²SCAN"}, "the_hole's_capture_is": {"inverted": "HSE06, DD-r²SCAN, HISS and r²SCAN"}, "range_of_λ_among_the_hybrids_as_percent_of_its_mean": 16}, "atoms_in_HSE06": {"orbital_that_takes_the_carrier": "By Löwdin's projections at x = 0.5 and one k-point, which can make like atoms differ, it has 23% on Al3 (mostly p), 18% on Al5 (mostly p), 7% on O2 (mostly p), 6% on O1 (mostly p) and 5% on F1 (mostly s), and 8% on the half of the atoms that is furthest from the defect.", "bonds_and_near_distances_that_change_most_Å_from_+2_to_+1": ["Al5–F1 2.215 → 2.514", "Al2–F1 1.998 → 1.763", "Al3–Al5 2.74 → 2.56", "Al5–O2 2.012 → 2.195", "Al8–O2 1.897 → 1.787", "Al7–O1 1.926 → 1.824", "Al1–F1 1.894 → 1.813"], "columns": "atom | place at x = 0, in Å from the defect's middle | move to x = 1, in Å | moments at x = 0 and 1, in μB", "nearest_atoms": ["F1 | -0.80 0.02 -1.09 | -0.10 0.43 -0.01 | 0.00 0.11", "Cl1 | 0.80 -0.02 1.09 | -0.01 0.00 -0.04 | 0.00 0.03", "Al1 | -2.47 0.04 -1.97 | 0.03 0.01 0.02 | 0.00 0.03", "Al2 | -0.01 1.64 -0.21 | 0.01 0.06 0.00 | 0.00 0.01", "Al3 | -0.05 -1.79 0.21 | -0.01 0.01 -0.13 | 0.00 0.22", "Al5 | 0.05 -1.45 -2.51 | -0.01 0.01 0.05 | 0.00 0.22", "Al6 | 0.01 1.50 2.62 | -0.01 -0.01 -0.02 | 0.00 0.00", "O1 | 1.38 -1.43 -1.06 | 0.17 -0.06 -0.02 | 0.00 0.09", "O2 | -0.79 -2.66 -1.13 | -0.02 -0.25 0.07 | 0.00 0.10", "Al7 | 2.45 -2.78 -0.20 | 0.02 -0.02 0.00 | 0.00 0.01", "Al8 | 0.02 -4.19 -1.93 | 0.01 -0.06 0.01 | 0.00 0.01"]}, "curves_in_HSE06": {"columns": "x | Q in u½Å | the cell's energy in eV above its own minimum, of Cl_O–F_O(+2) | of Cl_O–F_O(+1). Brackets mark a point that the curve leaves out, as one charge's electrons are changing their state there or before it, and a dash one that wasn't obtained.", "points": ["-0.95 | -2.54 | 2.641 | (3.340)", "-0.72 | -1.93 | 1.428 | (2.144)", "-0.49 | -1.31 | 0.619 | (1.348)", "-0.25 | -0.67 | 0.153 | (0.883)", "0.00 | 0.00 | 0.000 | (0.701)", "0.25 | 0.67 | 0.144 | (0.675)", "0.50 | 1.34 | 0.561 | 0.448", "0.75 | 2.01 | 1.232 | 0.131", "1.00 | 2.68 | 2.146 | 0.000", "1.26 | 3.39 | 3.369 | 0.166", "1.50 | 4.02 | 4.677 | 0.607", "1.76 | 4.71 | 6.309 | 1.402", "2.02 | 5.43 | 8.269 | 2.600"]}, "host_crystal": {"primitive_cell_Å": ["-4.7596 0.0000 0.0000", "2.3798 -4.1219 0.0000", "-2.3798 1.3740 4.3321"], "supercell_matrix": [[-2, -3, -1], [0, 2, -1], [3, 0, -1]], "nearest_image_Å": 12.7, "means_over_directions_in_r²SCAN": {"optical_permittivity": 3.1, "static_permittivity": 10.1, "mean_longitudinal_optical_phonon_meV": 108}, "masses_of_one_band_and_valley_in_HSE06": {"electron": {"density_of_states": 0.38, "harmonic_mean": 0.38}, "hole": {"density_of_states": 2.1, "harmonic_mean": 0.9}}}, "notes_on_the_results": {"notes_with_values_in_HSE06_unless_they_name_another_method": ["This Cl_O–F_O(+2) lies 0.08 eV above the lowest that was found at that charge, and so is metastable. The level between the two charges' lowest states is at 7.22 eV from the valence band's edge.", "Cl_O–F_O(+1) is never the lowest charge (a negative U), by at least 0.41 eV: +2 and 0 are equal at 6.81 eV from the valence band's edge.", "In the search for starts this pair at +2 lay above its separated parts at every Fermi level, so there it isn't bound, and would last only while they can't move."]}, "run_times": ["HSE06 relaxation and search for lower electronic states in our DFT code, 4 runs (190 atoms): 17 to 22 s each on one H100.", "HSE06 in our DFT code: both charges' relaxations, the points of both curves, and the searches for lower electronic states (190 atoms): 163 s on one H100.", "HSE06 relaxation of the perfect supercell, and band edges in the primitive cell, in our DFT code (190 atoms): 22 s on one H200.", "HSE06 electron–phonon couplings with the band edges in our DFT code (190 atoms): 85 s on one H100.", "DD-r²SCAN in our DFT code: both charges' relaxations, the points of both curves, and the searches for lower electronic states (190 atoms): 199 s on one H100.", "DD-r²SCAN relaxation of the perfect supercell, and band edges in the primitive cell, in our DFT code (190 atoms): 15 s on one H100.", "HISS in our DFT code: both charges' relaxations, the points of both curves, and the searches for lower electronic states (190 atoms): 222 s on one H100.", "HISS relaxation of the perfect supercell, and band edges in the primitive cell, in our DFT code (190 atoms): 28 s on one H200.", "r²SCAN in our DFT code: both charges' relaxations, the points of both curves, and the searches for lower electronic states (190 atoms): 808 s on 32 vCPUs (Intel Xeon Platinum 8488C).", "r²SCAN relaxation of the perfect supercell, and band edges in the primitive cell, in our DFT code (190 atoms): 20 s on 32 vCPUs (Intel Xeon)."]}